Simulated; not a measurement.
{"formula": "Cu2CdGeSe2S2", "space_group": "Fmm2", "property": "infrared spectrum", "method": {"name": "r²SCAN, from the harmonic vibrations at Γ and the Born charges", "program": "dft", "known_error": "In our tests of r²SCAN on 200 measured infrared and Raman lines of 41 crystals, half of the frequencies were within 1.6% and nine in ten within 7%, soft ones worst, but no intensity was compared with a measurement."}, "notes": ["By symmetry, the optical modes are 3A2, seen in Raman spectra alone; and 6A1 + 6B1 + 6B2, seen in both Raman and infrared spectra.", "Only a few kinds of bond are examined in naming a mode's motion, so it may also stretch others.", "The lines are at their harmonic, transverse frequencies. Stability away from Γ wasn't calculated. Intensities are areas, averaged over directions and for a mole of the formula as it's written. A relative one has the largest as 100, and is null where symmetry forbids the line. Brackets give the direction of the field that is absorbed. Only the main shares of the kinetic energy are given.", "The remaining notes are on the crystal's structure and ground state.", "r²SCAN puts Cu's and Ag's filled d levels too high, so such a compound's gap is typically 0.6 to 1.1 eV too narrow, and can close."], "structure": {"cell": {"a": 7.944, "b": 7.976, "c": 10.792}, "sites": [["Cu", "8b", 0.25, 0.25, 0], ["Cd", "4a", 0, 0, 0.228], ["Ge", "4a", 0, 0, 0.7329], ["Se", "8c", 0, 0.2324, 0.8714], ["S", "8d", 0.2248, 0, 0.6024]], "relaxed_in": "r²SCAN", "starting_structure": "a calculated one from the Open Quantum Materials Database"}, "values": {"infrared_active_lines": 18, "strongest_line_cm-1": 338, "its_intensity_km_per_mol": 328, "total_intensity_km_per_mol": 1497, "highest_polar_longitudinal_frequency_cm-1": 356, "lines": [{"frequency_cm-1": 52, "symmetry": "B2 (∥ b)", "relative_intensity": 2, "raman_active": true, "kinetic_energy": "Cu 41%, Cd 33%, Se 16%"}, {"frequency_cm-1": 53, "symmetry": "B1 (∥ a)", "relative_intensity": 0, "raman_active": true, "kinetic_energy": "Cd 47%, Cu 26%, Se 16%"}, {"frequency_cm-1": 71, "symmetry": "A2", "relative_intensity": null, "raman_active": true, "kinetic_energy": "Cu 83%"}, {"frequency_cm-1": 75, "symmetry": "A1 (∥ c)", "relative_intensity": 0, "raman_active": true, "kinetic_energy": "Cd 60%, Ge 18%"}, {"frequency_cm-1": 97, "symmetry": "B2 (∥ b)", "relative_intensity": 0, "raman_active": true, "kinetic_energy": "Cu 55%, Se 26%, Ge 17%"}, {"frequency_cm-1": 102, "symmetry": "B1 (∥ a)", "relative_intensity": 4, "raman_active": true, "kinetic_energy": "Cu 59%, Ge 24%"}, {"frequency_cm-1": 142, "symmetry": "A1 (∥ c)", "relative_intensity": 10, "raman_active": true, "kinetic_energy": "Cu 71%, Se 18%"}, {"frequency_cm-1": 143, "symmetry": "B2 (∥ b)", "relative_intensity": 8, "raman_active": true, "kinetic_energy": "Cu 48%, Cd 25%, Se 17%"}, {"frequency_cm-1": 157, "symmetry": "B1 (∥ a)", "relative_intensity": 11, "raman_active": true, "kinetic_energy": "Cu 51%, Ge 19%, Cd 17%"}, {"frequency_cm-1": 180, "symmetry": "B1 (∥ a)", "relative_intensity": 15, "raman_active": true, "kinetic_energy": "Se 49%, Cu 34%"}, {"frequency_cm-1": 182, "symmetry": "A2", "relative_intensity": null, "raman_active": true, "kinetic_energy": "Se 86%"}, {"frequency_cm-1": 185, "symmetry": "B2 (∥ b)", "relative_intensity": 31, "raman_active": true, "kinetic_energy": "Se 69%, Cd 20%"}, {"frequency_cm-1": 194, "symmetry": "A1 (∥ c)", "relative_intensity": 10, "raman_active": true, "kinetic_energy": "Se 83%"}, {"frequency_cm-1": 238, "symmetry": "A1 (∥ c)", "relative_intensity": 5, "raman_active": true, "kinetic_energy": "Se 54%, Ge 25%, S 20%"}, {"frequency_cm-1": 251, "symmetry": "B1 (∥ a)", "relative_intensity": 74, "raman_active": true, "kinetic_energy": "S 84%"}, {"frequency_cm-1": 257, "symmetry": "B2 (∥ b)", "relative_intensity": 72, "raman_active": true, "kinetic_energy": "S 43%, Ge 33%", "motion": "stretches Cu–S"}, {"frequency_cm-1": 265, "symmetry": "B2 (∥ b)", "relative_intensity": 4, "raman_active": true, "kinetic_energy": "S 33%, Se 31%, Ge 27%", "motion": "stretches Cu–S"}, {"frequency_cm-1": 272, "symmetry": "A1 (∥ c)", "relative_intensity": 48, "raman_active": true, "kinetic_energy": "S 85%"}, {"frequency_cm-1": 291, "symmetry": "A2", "relative_intensity": null, "raman_active": true, "kinetic_energy": "S 95%", "motion": "stretches Cu–S"}, {"frequency_cm-1": 338, "symmetry": "B1 (∥ a)", "relative_intensity": 100, "raman_active": true, "kinetic_energy": "S 74%, Ge 26%", "motion": "stretches Ge–S"}, {"frequency_cm-1": 340, "symmetry": "A1 (∥ c)", "relative_intensity": 62, "raman_active": true, "kinetic_energy": "S 75%, Ge 23%", "motion": "stretches Ge–S"}]}, "ground_state": {"method": "r²SCAN", "program": "dft", "energy_above_hull_meV_per_atom": 16, "magnetic_order": "none"}, "notes_on_the_results": {"notes": ["The Born charges, as means over directions and each element's atoms, are 0.88 for Cu, 2.39 for Cd, 2.79 for Ge, −1.56 for Se and −1.91 for S. A line's dipole needn't follow from the mean Born charges, since their principal values run from −2.25 to −0.92 for Se and from −2.79 to −1.18 for S."]}, "run_times": {"this_property": ["r²SCAN DFPT Γ-point phonons, permittivity and Born charges with their ground state (8 atoms, 245 k-points, further k-points of its own for the field's response): 1.8 min on 16 vCPUs (AMD EPYC)."]}}